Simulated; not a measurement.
{"material": "amorphous SiO₂/largely crystalline HfO₂ with an oxide layer of Zr, at 10.9×10¹⁴ cations/cm²", "family": "thinner and thicker dipole layers between amorphous silica and largely crystalline hafnia", "design": {"dopant": "Zr", "codopant": null, "share": 50, "cations": 12}, "added_cations_1e14_per_cm2": {"Zr": 10.88}, "method": "Learned potentials made this structure. NEP89 quenched the two films, and PET-MAD relaxed them, and then, with every mass set to 25 u, melted the middle of the stack at 5000 K, held it at 3200 K for 4.5 ps, cooled it to 1400 K in 9 ps and then to 100 K, and relaxed it. r²SCAN at 500 eV (PAW, Γ point, dipole correction) then relaxed it for up to 12 steps, towards 0.12 eV/Å. Atoms tagged 0 stayed where the potentials put them, and those tagged 2 moved as one body. The undoped stacks' and crystalline oxides' values were calculated beforehand in the DFT code, with the same PAW files. A threshold shift is the vacuum step of a blank, which is the same stack with a layer of HfO₂, less this stack's. The blank's layer has as many cations as this one. What HSE06 adds to the blank is taken from a blank with eight. No cell was tested for whether bonds still join the silica to the hafnia.", "check_against_measurements": "At this dose the method failed its check. With La, Al and Y, mean shifts from the blank were 0.37 V off, where predicting no shift gives 0.29, though the three came out in the measured order. From the stack with no layer, which wasn't the check's zero, they were 0.20 V off. The measured values were interpolated or scaled from other doses, and the other elements and quantities are unchecked at this one. No measured shift was compared for Zr.", "limits": "There is no silicon channel, gate metal or fixed charge, and the layer was put at the interface by hand. The potentials have no explicit long-range electrostatics. PET-MAD's energies favour large dipoles more than r²SCAN's do, so it probably exaggerates differences between layers. The slab's free faces can set its gap. The melt's height is fixed by an assumed volume for each oxide, which the added thickness mostly repeats.", "note": "This is one small glass. Its step scatters from glass to glass by 0.6 to 1.2 V, depending on the layer, so only the mean of many is a prediction. A state's shares are as the DFT code divides it among the atoms, and another division would give other shares.", "zero_of_the_shifts": "The blank only adds HfO₂ to HfO₂, which should shift nothing, yet its vacuum step lies 0.41 ± 0.05 V from that of the stack with no layer, for an unknown cause. So the zero of these shifts is unsure by about that much, and those from the blank were mostly more negative than the measured ones. This layer's mean shift is negative from the blank and positive from the stack with no layer, so the calculation doesn't show which way it moves a threshold.", "threshold_shift_of_all_cells_V": {"mean": -0.118, "standard_error": 0.066, "cells": 128, "mean_from_the_stack_with_no_layer": 0.292}, "r2SCAN": {"vacuum_step_hafnia_less_silica_eV": -1.652, "slab_gap_eV": 4.312, "highest_filled_state_shares": {"O": 0.94, "Si": 0.0, "Hf": 0.01, "Zr": 0.05}, "lowest_empty_state_shares": {"O": 0.4, "Si": 0.0, "Hf": 0.59, "Zr": 0.02}, "threshold_shift_V": -0.142, "largest_force_left_eV_per_angstrom": 0.091, "dopants": {"Zr": {"effective_coordination_number": 5.04, "oxygen_bond_angstrom": 2.069, "share_of_its_oxygens_on_Si": 0.31, "share_of_its_oxygens_on_Hf": 0.41}}, "Si_O_Si_bridges": 42, "oxygens_on_one_Si": 12, "O_O_bonds": 0}, "structure_from_the_learned_potentials": {"cell_angstrom": [10.5, 10.5, 31.0], "elements": "O O O O O O O O O O Si O O Si O Si O Si Si Si O O Si O Si Si O O O O O O O O O Si Si Si Si O O O O Si Si Si Si O O O O O O Si O Si Si Si O Si Si O O O Si O O O O O O O O O Hf O O Hf O O O O Hf Hf O Hf Hf O O O O O O O Hf Hf Hf O O O Hf O O O O Hf O O O O O Hf Hf O O O O Hf O O O Hf Hf O O Hf Hf O O O Hf O Hf O O Hf Hf O Hf O Hf O O O O O O Zr Zr O O Zr Zr O O O O Zr Zr O O O O Zr O O Zr O Zr Zr O O O O O O Zr Zr O O", "tags": "111111010110011001101100110001111110100000001100101011010100010101000000212212122222111121121111122112211112221212222211212122112222211111212211111111111111111111111111111111111111", "positions_angstrom": [[0.371, 2.9, 11.697], [10.156, 5.246, 11.182], [9.209, 10.149, 10.984], [1.063, 0.605, 10.404], [7.669, 4.565, 10.226], [6.732, 6.253, 12.453], [4.453, 9.65, 6.974], [2.828, 7.916, 21.91], [8.537, 1.467, 6.525], [8.466, 7.067, 10.525], [1.455, 6.244, 14.338], [7.376, 3.233, 5.212], [0.946, 4.693, 7.214], [3.064, 1.64, 13.026], [5.628, 0.117, 10.779], [6.876, 3.673, 9.136], [5.668, 2.308, 6.737], [5.645, 10.405, 12.386], [1.409, 2.2, 10.624], [7.638, 4.477, 6.253], [5.472, 6.121, 14.588], [6.966, 2.111, 9.623], [7.037, 1.801, 5.998], [3.736, 7.984, 9.033], [0.477, 0.536, 14.372], [10.293, 10.289, 9.778], [4.227, 7.091, 6.626], [0.634, 2.072, 6.806], [2.06, 8.692, 7.107], [8.068, 8.446, 12.602], [1.036, 4.929, 13.451], [4.273, 6.392, 11.064], [7.212, 0.308, 12.793], [9.767, 10.087, 13.621], [1.975, 5.826, 15.872], [10.15, 5.696, 7.238], [7.319, 7.457, 11.551], [1.544, 3.213, 7.543], [5.978, 0.838, 9.384], [6.539, 0.26, 5.62], [0.088, 8.867, 8.94], [5.784, 6.479, 8.603], [7.687, 3.846, 7.751], [4.573, 2.698, 7.863], [2.721, 6.755, 17.009], [4.94, 7.185, 9.831], [0.469, 8.68, 7.358], [9.09, 5.178, 6.113], [6.126, 8.043, 10.602], [5.279, 3.87, 8.778], [4.156, 7.397, 16.649], [10.352, 9.984, 6.582], [2.798, 2.158, 11.5], [8.576, 9.968, 12.46], [9.738, 0.863, 8.712], [10.398, 4.292, 12.474], [5.798, 6.813, 6.995], [8.954, 5.589, 10.189], [4.536, 1.378, 8.819], [9.944, 0.983, 7.112], [3.575, 8.362, 7.444], [3.284, 2.726, 14.19], [6.461, 5.6, 6.166], [1.814, 0.648, 13.477], [6.073, 9.755, 6.837], [5.185, 8.939, 12.92], [9.519, 5.755, 8.731], [6.605, 8.215, 6.685], [3.15, 3.108, 7.202], [6.627, 10.364, 8.253], [1.504, 2.949, 9.131], [10.481, 7.232, 6.841], [4.576, 1.341, 23.97], [6.33, 7.883, 21.818], [1.074, 8.062, 25.36], [1.071, 9.316, 23.777], [8.142, 10.224, 20.14], [6.323, 5.478, 24.26], [0.971, 2.321, 19.966], [1.076, 6.591, 23.972], [6.322, 4.103, 25.73], [8.07, 9.318, 23.777], [9.824, 5.48, 24.26], [4.576, 2.811, 25.362], [4.536, 7.541, 20.091], [1.049, 3.654, 21.76], [9.819, 1.101, 20.425], [9.806, 5.161, 22.032], [8.073, 6.594, 23.97], [6.492, 0.472, 18.345], [2.826, 5.183, 22.145], [1.077, 4.065, 23.78], [4.511, 5.01, 20.218], [6.307, 10.465, 22.023], [2.822, 6.418, 20.473], [1.028, 8.912, 21.672], [2.786, 1.084, 20.224], [2.826, 1.663, 25.787], [2.823, 4.104, 25.738], [9.861, 5.492, 18.417], [8.074, 3.725, 21.689], [9.819, 1.664, 25.787], [2.826, 6.915, 25.788], [6.312, 5.206, 22.091], [2.769, 2.589, 21.831], [6.298, 6.371, 20.339], [6.218, 5.757, 18.284], [6.323, 9.355, 25.735], [8.074, 1.346, 23.961], [4.574, 6.593, 23.968], [2.82, 10.451, 21.96], [9.821, 0.228, 24.261], [4.526, 3.689, 21.748], [6.322, 6.912, 25.787], [9.824, 6.914, 25.786], [4.58, 9.317, 23.775], [4.571, 4.066, 23.779], [2.823, 0.229, 24.26], [0.986, 10.17, 20.044], [9.849, 2.587, 21.965], [1.073, 1.341, 23.977], [4.6, 9.04, 21.607], [4.575, 8.062, 25.36], [9.858, 10.411, 22.105], [2.824, 9.355, 25.729], [8.074, 2.812, 25.356], [6.332, 1.326, 20.211], [6.288, 2.672, 21.843], [8.074, 4.07, 23.774], [6.328, 1.661, 25.784], [8.073, 8.063, 25.361], [9.822, 4.106, 25.731], [6.326, 0.226, 24.259], [4.822, 3.998, 16.439], [2.704, 3.074, 18.128], [9.762, 6.334, 20.261], [8.045, 8.957, 21.698], [1.164, 4.918, 20.202], [1.074, 2.814, 25.364], [4.611, 10.311, 19.993], [2.825, 5.476, 24.264], [9.819, 9.356, 25.732], [9.755, 7.869, 21.844], [7.554, 2.628, 16.52], [7.571, 5.184, 16.113], [9.004, 4.276, 13.288], [0.616, 10.193, 15.795], [7.278, 4.928, 14.065], [9.134, 1.552, 16.459], [8.276, 10.214, 16.236], [8.192, 2.263, 20.176], [7.922, 4.197, 17.872], [9.39, 8.506, 15.44], [1.054, 7.451, 20.144], [10.252, 1.899, 14.792], [1.847, 8.045, 17.423], [2.732, 6.947, 13.623], [0.987, 9.725, 17.868], [4.817, 10.045, 17.725], [6.347, 3.181, 18.786], [8.051, 7.61, 19.89], [9.862, 3.102, 17.657], [2.796, 5.743, 18.316], [6.129, 6.761, 16.448], [0.191, 7.236, 14.575], [4.444, 2.322, 20.034], [4.524, 3.948, 18.384], [6.298, 3.297, 13.937], [0.992, 4.039, 18.367], [4.599, 7.022, 12.985], [2.79, 0.147, 18.236], [9.701, 8.44, 17.477], [7.996, 5.006, 20.124], [4.563, 0.928, 13.068], [9.762, 0.504, 18.283], [6.283, 8.544, 17.617], [5.001, 2.499, 15.208], [8.033, 9.443, 18.179], [7.689, 7.639, 15.433], [4.813, 0.711, 16.193]]}, "structure_after_r2SCAN": {"cell_angstrom": [10.5, 10.5, 31.0], "elements": "O O O O O O O O O O Si O O Si O Si O Si Si Si O O Si O Si Si O O O O O O O O O Si Si Si Si O O O O Si Si Si Si O O O O O O Si O Si Si Si O Si Si O O O Si O O O O O O O O O Hf O O Hf O O O O Hf Hf O Hf Hf O O O O O O O Hf Hf Hf O O O Hf O O O O Hf O O O O O Hf Hf O O O O Hf O O O Hf Hf O O Hf Hf O O O Hf O Hf O O Hf Hf O Hf O Hf O O O O O O Zr Zr O O Zr Zr O O O O Zr Zr O O O O Zr O O Zr O Zr Zr O O O O O O Zr Zr O O", "tags": "111111010110011001101100110001111110100000001100101011010100010101000000212212122222111121121111122112211112221212222211212122112222211111212211111111111111111111111111111111111111", "positions_angstrom": [[0.281, 2.808, 11.624], [10.137, 5.211, 11.153], [9.107, 10.131, 10.874], [1.051, 0.558, 10.397], [7.652, 4.574, 10.224], [6.671, 6.247, 12.373], [4.453, 9.65, 6.974], [2.516, 7.748, 21.581], [8.537, 1.467, 6.525], [8.453, 7.066, 10.528], [1.35, 6.201, 14.107], [7.376, 3.233, 5.212], [0.946, 4.693, 7.214], [3.021, 1.624, 12.976], [5.612, 0.075, 10.745], [6.876, 3.673, 9.136], [5.668, 2.308, 6.737], [5.598, 10.376, 12.345], [1.383, 2.162, 10.587], [7.638, 4.477, 6.253], [5.229, 5.981, 14.401], [6.966, 2.11, 9.627], [7.037, 1.801, 5.998], [3.736, 7.984, 9.033], [0.41, 0.46, 14.221], [10.278, 10.274, 9.756], [4.227, 7.091, 6.626], [0.634, 2.072, 6.806], [2.06, 8.692, 7.107], [8.003, 8.455, 12.573], [0.994, 4.801, 13.352], [4.245, 6.312, 10.977], [7.162, 0.31, 12.749], [9.734, 10.038, 13.433], [1.888, 5.848, 15.624], [10.15, 5.696, 7.238], [7.273, 7.455, 11.511], [1.544, 3.213, 7.543], [5.978, 0.838, 9.384], [6.539, 0.26, 5.62], [0.088, 8.867, 8.94], [5.784, 6.479, 8.603], [7.687, 3.846, 7.751], [4.573, 2.698, 7.863], [2.581, 6.76, 16.775], [4.92, 7.162, 9.799], [0.469, 8.68, 7.358], [9.09, 5.178, 6.113], [6.081, 8.04, 10.577], [5.279, 3.87, 8.778], [3.959, 7.542, 16.391], [10.352, 9.984, 6.582], [2.763, 2.16, 11.46], [8.506, 9.974, 12.351], [9.738, 0.863, 8.712], [10.331, 4.193, 12.398], [5.798, 6.813, 6.995], [8.94, 5.588, 10.177], [4.536, 1.378, 8.819], [9.944, 0.983, 7.112], [3.575, 8.362, 7.444], [3.254, 2.677, 14.144], [6.461, 5.6, 6.166], [1.777, 0.607, 13.386], [6.073, 9.755, 6.837], [5.14, 8.918, 12.882], [9.519, 5.755, 8.731], [6.605, 8.215, 6.685], [3.15, 3.108, 7.202], [6.627, 10.364, 8.253], [1.504, 2.949, 9.131], [10.481, 7.232, 6.841], [4.25, 1.144, 23.635], [6.03, 7.694, 21.507], [0.748, 7.865, 25.024], [0.745, 9.119, 23.441], [7.858, 10.082, 19.821], [5.996, 5.28, 23.924], [0.647, 2.182, 19.575], [0.75, 6.393, 23.636], [5.996, 3.906, 25.394], [7.744, 9.121, 23.441], [9.497, 5.282, 23.924], [4.249, 2.613, 25.026], [4.245, 7.42, 19.776], [0.741, 3.509, 21.401], [9.484, 0.947, 20.093], [9.497, 4.99, 21.682], [7.747, 6.396, 23.634], [6.198, 0.224, 17.995], [2.486, 4.993, 21.812], [0.75, 3.868, 23.444], [4.224, 4.863, 19.946], [5.995, 10.248, 21.728], [2.527, 6.275, 20.151], [0.705, 8.738, 21.353], [2.481, 0.87, 19.916], [2.499, 1.466, 25.452], [2.497, 3.907, 25.402], [9.508, 5.277, 18.129], [7.732, 3.541, 21.355], [9.492, 1.467, 25.451], [2.499, 6.717, 25.452], [6.009, 5.013, 21.784], [2.423, 2.392, 21.505], [5.97, 6.205, 20.049], [5.89, 5.593, 18.015], [5.997, 9.157, 25.4], [7.748, 1.149, 23.626], [4.247, 6.396, 23.633], [2.511, 10.26, 21.654], [9.495, 0.031, 23.925], [4.178, 3.498, 21.416], [5.996, 6.714, 25.451], [9.497, 6.717, 25.45], [4.253, 9.12, 23.439], [4.244, 3.868, 23.443], [2.497, 0.031, 23.924], [0.675, 10.04, 19.745], [9.533, 2.427, 21.597], [0.746, 1.144, 23.641], [4.313, 8.892, 21.287], [4.249, 7.865, 25.024], [9.54, 10.25, 21.781], [2.498, 9.158, 25.393], [7.747, 2.615, 25.02], [5.964, 1.256, 19.716], [5.94, 2.488, 21.448], [7.747, 3.873, 23.438], [6.002, 1.464, 25.449], [7.746, 7.865, 25.025], [9.496, 3.908, 25.396], [6.0, 0.028, 23.924], [4.695, 3.882, 16.191], [2.31, 3.089, 17.59], [9.445, 6.19, 19.949], [7.713, 8.811, 21.369], [0.906, 4.764, 19.824], [0.747, 2.617, 25.028], [4.299, 10.192, 19.68], [2.498, 5.279, 23.929], [9.492, 9.158, 25.396], [9.428, 7.706, 21.526], [7.122, 2.364, 16.111], [7.337, 4.976, 15.929], [8.934, 4.171, 13.203], [0.501, 10.042, 15.575], [7.173, 4.854, 13.867], [8.77, 1.367, 16.114], [8.037, 9.996, 15.856], [7.875, 2.14, 19.783], [7.578, 4.001, 17.655], [9.15, 8.329, 15.108], [0.726, 7.285, 19.838], [10.121, 1.789, 14.646], [1.635, 7.939, 17.289], [2.572, 6.955, 13.36], [0.703, 9.604, 17.587], [4.484, 9.764, 17.341], [5.973, 2.979, 18.462], [7.752, 7.462, 19.556], [9.4, 2.894, 17.358], [2.769, 5.724, 18.031], [5.92, 6.601, 16.209], [0.036, 7.135, 14.286], [4.022, 2.219, 19.63], [4.113, 3.87, 18.041], [6.162, 3.267, 13.635], [0.559, 3.796, 18.044], [4.476, 7.006, 12.857], [2.497, 0.041, 17.93], [9.462, 8.278, 17.156], [7.651, 4.843, 19.812], [4.525, 0.908, 13.002], [9.433, 0.347, 17.941], [6.12, 8.347, 17.287], [5.064, 2.348, 15.034], [7.791, 9.262, 17.891], [7.537, 7.299, 15.112], [4.579, 0.483, 15.898]]}, "run_times": ["melt and quench of 2 cells with the learned potential PET-MAD, 64 runs (180 atoms): 3,702 to 5,894 s each on 4 vCPUs (AMD EPYC, Intel Xeon).", "r²SCAN relaxation, 128 runs (180 atoms): 91 to 1,520 s each on 16 vCPUs (AMD EPYC, Intel Xeon).", "HSE06 single point, 4 runs (180 atoms): 464 to 622 s each on 16 vCPUs (AMD EPYC)."]}